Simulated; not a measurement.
{"formula": "Ba7Ge6", "space_group": "Pnma", "property": "surface energy and work function", "of": {"face": "(0 0 1)", "termination": "6 Ba, with Ge at 0.63 Å, Ge at 0.90 Å and BaGe2 at 1.34 Å beneath it as cut"}, "method": {"name": "r²SCAN on a slab", "program": "dft", "known_error": "In our r²SCAN tests, work functions were 0.2 eV too low on average and up to 0.7 (37 faces of 16 crystals), and five elements' mean surface energies within 21% of measurement; compounds' are untested."}, "notes": ["The surface stress is rough: in our test on one face of a metal, it went from 0.8 to 1.9 N/m with the mesh and the thickness.", "The slab is bare and stoichiometric. A learned potential (PET-OMat) chose its cut and starting positions, from which r²SCAN relaxed it. A reconstruction may have been missed, and no other thickness was tried."], "values": {"surface_energy_J_per_m2": 0.65, "work_function_eV": 1.78, "tensile_surface_stress_averaged_over_directions_N_per_m": 0.7, "outer_atoms_move_out_from_slab_middle_A": {"Ba": {"least": -0.37, "greatest": -0.13}}}, "structure": {"cell": {"a": 8.187, "b": 24.761, "c": 9.043}, "sites": [["Ba", "4c", 0.215, 0.25, 0.0329], ["Ba", "8d", 0.0412, 0.1619, 0.6822], ["Ba", "8d", 0.1142, 0.6411, 0.8134], ["Ba", "8d", 0.1569, 0.5186, 0.1775], ["Ge", "4c", 0.1175, 0.25, 0.388], ["Ge", "4c", 0.3353, 0.25, 0.5828], ["Ge", "8d", 0.0064, 0.55, 0.5339], ["Ge", "8d", 0.216, 0.0951, 0.9759]], "relaxed_in": "r²SCAN", "starting_structure": "a calculated one from the Materials Project", "slab": {"atoms": 104, "thickness_A": 18.1, "surface_cell": {"a": 8.19, "b": 24.76, "gamma": 90.0}}}, "ground_state": {"method": "r²SCAN", "program": "dft", "energy_above_hull_meV_per_atom": 10, "magnetic_order": "none"}, "notes_on_the_results": {"notes": ["The cut breaks 16.8 Ba–Ge (3.31 to 3.77 Å) and 11.8 Ba–Ba (3.96 to 4.30 Å) bonds per nm², besides 1.0 Ba–Ge (4.19 Å) contacts, for the two new faces together.", "Another cut of this face gives 0.75 J/m²."]}, "run_times": {"this_property": ["The learned potential PET-OMat, first guess at the structure, which DFT may not use (52 atoms): 11 s on 4 vCPUs (Intel Xeon).", "The learned potential PET-OMat, screening and relaxations of candidate slabs, 3 runs (at most 112 atoms): from 67 s (1 face) to 10 min (12 faces) on 16 vCPUs, summing to 13 min.", "r²SCAN relaxation in a fixed cell, 6 runs (cell with vacuum): from 2.9 min (52 atoms, 20 k-points, 7 steps) to 21 min (104 atoms, 10 k-points, 17 steps) on 16 vCPUs (AMD EPYC), summing to 45 min.", "r²SCAN single point, 10 runs: from 82 s (52 atoms, 126 k-points) to 5.9 min (104 atoms, 21 k-points, cell with vacuum) on 16 vCPUs (AMD EPYC), summing to 33 min.", "Together these used 24 vCPU-hours.", "These runs were for 6 cuts of its faces together."]}}